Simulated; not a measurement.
{"stack_from_the_bottom_up": "Ru(0001) | 4 atomic planes of Ti(0001) | Ru(0001)", "subject": "The electrical resistance and the adhesion of a thin crystalline layer between two conductors, as at the floor of a via in a chip's wiring.", "series": ["Conductors on both sides of 4 atomic planes of Ti(0001) (what changes is the conductor, and with it the match of the lattices)", "Ru(0001) | 4 atomic planes of Ti(0001) | another conductor (what changes is that conductor, and with it the match of the lattices)", "Films of Ti(0001) between two crystals of Ru(0001) (what changes is the film's thickness)", "Liners between two crystals of Ru(0001) (what changes is the liner, which is one sheet, a film of about 1 nm, or a few such films)"], "method": {"structure": "Plane-wave PAW r²SCAN in our DFT code, at 0 K, with a smooth cutoff centred on 450 eV and no spin–orbit coupling. The slab has 212 atoms and 100 Å², with vacuum beyond it and a dipole correction. Its crystals share one plane lattice, at which each bulk was relaxed along the normal. Each lead's outer planes keep that bulk's spacing, and the upper ones move as one block. The rest was relaxed with 8 k-points in the plane and 0.2 eV of Gaussian smearing, without spin.", "search": "The learned potentials PET-MAD-XS and PET-MAD proposed forms, in 360 relaxations and short anneals. Those varied each crystal's translation and twin, and the number of each lead's atoms at its face (by whole formula units), which come from or go to its bulk. 2 of 2 independent searches ended within 0.01 J/m² of PET-MAD's lowest. r²SCAN relaxed 3 forms, and the lowest that kept both leads' crystals whole is given, whose start PET-MAD had put 0.02 J/m² over its own. The faces, their terminations and orientation, and the repeat were chosen, and not searched. The interfaces were kept sharp, so mixing and reaction weren't tried.", "resistance": "Landauer transmission at zero bias between two semi-infinite perfect crystals, from plane-wave PAW DFT in our DFT code, in r²SCAN, PBEsol and LAK (the meta-GGA of Lebeda, Aschebrock and Kümmel), all on one structure. The junction's potential comes from a slab of 388 atoms, with about 15 Å or more of each crystal, k-points that span 38 Å or more, a Gaussian smearing of 0.1 eV and no search for lower electronic states. Each crystal's potential comes from a bulk run of its own. The plane waves fade out smoothly around 450 eV in r²SCAN, 360 eV in PBEsol and 570 eV in LAK. The conductance per area, G, is averaged over the electrons' energies at 300 K, with the atoms at rest, and is summed over 52 inequivalent k-points in r²SCAN, on a fixed mesh of 10×10. With G₁ and G₂ the perfect crystals' ballistic conductances, the specific resistance is 1/G − (1/G₁ + 1/G₂)/2, a formula that takes the arriving electrons' directions to be randomised. 1 fΩ m² is 10⁻¹⁵ Ω m².", "adhesion": "The work of adhesion parts two materials. A bare lead is left with a perfect, pure face, for which any atoms come from or go to its bulk, and a film stays on its other side. The stack has the same layers from both ends, so only its upper side was parted. Each half keeps the stack's plane lattice, and was shaken and relaxed by r²SCAN, with no search for reconstructions. The energies are single points with 16 k-points and 0.15 eV of smearing, extrapolated to none, each with a search for lower electronic states, which tries other magnetic orders in r²SCAN only. PBEsol and RPBE use r²SCAN's structures, scaled evenly to their own mean volume of the two leads."}, "checks_and_errors": {"resistance": "This method missed its lab check. On sharp joins of 27 pairs of elemental metals, the main method differed from the resistances measured in cold, mostly sputtered multilayers by a factor of 1.8 on average, with 16 too high, and several off by over threefold. A magnet counted by a quarter of the sum of its two spins' resistances. Without the 4 pairs that mix most in those samples the mean factor was 1.6. Where two pairs' measurements differ by over 75%, it ordered them rightly 83% of the time. Through a layer of h-BN it was many orders of magnitude under the one measurement, whose transferred sheet may not have been in clean contact. We found no usable measurement for a conducting liner, a residue or a compound's join. As a second code, SIESTA with TBtrans repeated 88 of our smaller junctions in PBEsol, on the same structures and by the same formula. Of those, 53 had a liner or residue, and 81 were drawn at random. It gave no result on 2 more. It hadn't finished 2 more. Our DFT code's whole resistance differed from SIESTA's by a median 1.9%, and by at most 17%.", "adhesion": "Works of adhesion missed our lab check, on 12 similar pairs, nearly all with Cu. Clean cells at 0 K differed from the measurements, most of which were made hot, by 99% of their size on average (10 too high).", "our_tests_of_these_stacks": "In 12 stacks, longer leads with refined k-points moved the resistance by under 4%, but by 9% through graphene. In eight, denser k-points moved the work by under 1%. Relaxing 4 Å more of each lead moved the work by up to 3%, and the resistance by up to 4% in six joins and by 5, 9 and 21% through three crystalline films. In 11 such stacks drawn at random, a search of twice the effort from another seed found a form over 0.01 J/m² lower once, by 0.08 J/m². The match matters more: Mo(001) | TiN(001) | Mo(001) had about three times the resistance and twice the adhesion with Mo[100] along TiN[110], atom for atom, as with their cube axes aligned, at 8:9 cells.", "limits": "The film has no vacancies or grain boundaries, and its atoms are at rest, so it lacks a real film's own resistivity, and its resistance needn't rise with its thickness. A real liner is often amorphous, off its formula or oxidised. A small repeat has no widely spaced misfit dislocations, and fixes the crystals' orientation and strain."}, "layers_in_r²SCAN": {"lower Ru": {"crystal": "hcp", "surface_cells": 16, "principal_strains_in_the_plane_percent": [-0.7, -0.7], "strain_along_the_normal_percent": 0.4}, "Ti": {"crystal": "hcp", "surface_cells": 13, "principal_strains_in_the_plane_percent": [1.5, 1.5], "height_from_its_lowest_atom_to_its_highest_A": 7.04, "mean_and_largest_distance_of_an_atom_from_its_crystal's_site_A": [0.06, 0.15], "least_angle_between_its_closest_rows_and_those_of_the_crystal_below_deg": 14}, "upper Ru": {"crystal": "hcp", "surface_cells": 16, "principal_strains_in_the_plane_percent": [-0.7, -0.7], "strain_along_the_normal_percent": 0.4, "least_angle_between_its_closest_rows_and_those_of_the_crystal_below_deg": 14}, "atoms_added_to_the_lower_and_the_upper_lead's_perfect_face": [0, 0]}, "resistance": {"by_method": {"r²SCAN": {"specific_resistance_fOhm_m2": 1.73, "conductance_per_fOhm_m2": 0.4303, "perfect_crystal's_ballistic_conductance_per_fOhm_m2": 1.68, "percent_of_channels_reflected": 74.4, "change_in_the_resistance_on_every_other_k_point_percent": 3.2}, "PBEsol": {"specific_resistance_fOhm_m2": 1.56, "conductance_per_fOhm_m2": 0.4642, "perfect_crystal's_ballistic_conductance_per_fOhm_m2": 1.68, "percent_of_channels_reflected": 72.3, "change_in_the_resistance_on_every_other_k_point_percent": 1.6}, "LAK": {"specific_resistance_fOhm_m2": 1.9, "conductance_per_fOhm_m2": 0.4007, "perfect_crystal's_ballistic_conductance_per_fOhm_m2": 1.69, "percent_of_channels_reflected": 76.2, "change_in_the_resistance_on_every_other_k_point_percent": 3.9}}, "range_across_methods_as_percent_of_their_mean": 19.9, "what_it_adds_to_a_via_of_10_by_10_nm_in_r²SCAN_ohm": 17.3}, "adhesion": {"Ti | upper Ru": {"work_of_adhesion_J_m2": {"r²SCAN": 5.01, "PBEsol": 5.3, "RPBE": 4.34}, "work_functions_of_the_parted_faces_in_r²SCAN_eV": {"lower half": 3.98, "upper half": 4.99}}}, "other_low_forms": [{"r²SCAN_energy_over_the_given_form_J_m2": 0.003, "r²SCAN_specific_resistance_fOhm_m2": 1.69}], "with_copper_for_comparison": {"Cu(111) | 4 atomic planes of Ti(0001) | Cu(111)": {"specific_resistance_fOhm_m2": {"r²SCAN": 4.98, "PBEsol": 4.11, "LAK": 5.56}, "work_of_adhesion_J_m2": {"r²SCAN": 3.36, "PBEsol": 3.64, "RPBE": 2.73}}}, "bonds_and_charges_in_r²SCAN": {"lower Ru | Ti": {"spacing_of_the_two_first_layers_A": 2.15, "their_ranges_of_heights_A": [0.26, 0.08], "pairs_of_the_two_materials": {"Ru-Ti": {"shortest_A": 2.3, "within_3.48_A": {"per_nm2": 55.1, "mean_A": 2.91}}}, "atoms_at_the_interface": {"lower Ru": {"Ru": {"atoms": 16}}, "Ti": {"Ti": {"atoms": 13}}}}, "Ti | upper Ru": {"spacing_of_the_two_first_layers_A": 2.15, "their_ranges_of_heights_A": [0.08, 0.26], "pairs_of_the_two_materials": {"Ti-Ru": {"shortest_A": 2.3, "within_3.48_A": {"per_nm2": 55.1, "mean_A": 2.91}}}, "atoms_at_the_interface": {"Ti": {"Ti": {"atoms": 13}}, "upper Ru": {"Ru": {"atoms": 16}}}}, "the leads' deeper relaxed planes": {"lower Ru": {"Ru": {"atoms": 32}}, "upper Ru": {"Ru": {"atoms": 32}}}}, "notes": ["r²SCAN found moments of up to 1.4 μB in the lower half, counting the slab's far faces.", "PBEsol found moments of up to 0.5 μB in the lower half, counting the slab's far faces.", "RPBE found moments of up to 1.1 μB in the lower half, counting the slab's far faces."], "structure": {"about": "The relaxed slab. Its first 32 atoms and its next 32 are perfect crystal, which the lower and the upper lead continue.", "cell_A": [[10.7396, 0.0, 0.0], [-5.3698, 9.3007, 0.0], [0.0, 0.0, 42.0]], "atoms_A": [["Ru", 0.0, 0.0, 8.639], ["Ru", -1.342, 2.325, 8.639], ["Ru", -2.685, 4.65, 8.639], ["Ru", -4.027, 6.976, 8.639], ["Ru", 2.685, 0.0, 8.639], ["Ru", 1.342, 2.325, 8.639], ["Ru", 0.0, 4.65, 8.639], ["Ru", -1.342, 6.976, 8.639], ["Ru", 5.37, 0.0, 8.639], ["Ru", 4.027, 2.325, 8.639], ["Ru", 2.685, 4.65, 8.639], ["Ru", 1.342, 6.976, 8.639], ["Ru", 8.055, 0.0, 8.639], ["Ru", 6.712, 2.325, 8.639], ["Ru", 5.37, 4.65, 8.639], ["Ru", 4.027, 6.976, 8.639], ["Ru", -4.027, 8.526, 6.5], ["Ru", 0.0, 1.55, 6.5], ["Ru", -1.342, 3.875, 6.5], ["Ru", -2.685, 6.2, 6.5], ["Ru", -1.342, 8.526, 6.5], ["Ru", 2.685, 1.55, 6.5], ["Ru", 1.342, 3.875, 6.5], ["Ru", 0.0, 6.2, 6.5], ["Ru", 1.342, 8.526, 6.5], ["Ru", 5.37, 1.55, 6.5], ["Ru", 4.027, 3.875, 6.5], ["Ru", 2.685, 6.2, 6.5], ["Ru", 4.027, 8.526, 6.5], ["Ru", 8.055, 1.55, 6.5], ["Ru", 6.712, 3.875, 6.5], ["Ru", 5.37, 6.2, 6.5], ["Ru", 2.246, 5.97, 32.733], ["Ru", 0.904, 8.296, 32.733], ["Ru", 4.931, 1.32, 32.733], ["Ru", 3.589, 3.645, 32.733], ["Ru", 4.931, 5.97, 32.733], ["Ru", 3.589, 8.296, 32.733], ["Ru", 7.616, 1.32, 32.733], ["Ru", 6.273, 3.645, 32.733], ["Ru", -3.124, 5.97, 32.733], ["Ru", -4.466, 8.296, 32.733], ["Ru", -0.439, 1.32, 32.733], ["Ru", -1.781, 3.645, 32.733], ["Ru", -0.439, 5.97, 32.733], ["Ru", -1.781, 8.296, 32.733], ["Ru", 2.246, 1.32, 32.733], ["Ru", 0.904, 3.645, 32.733], ["Ru", 0.904, 6.745, 34.872], ["Ru", -0.439, 9.071, 34.872], ["Ru", 3.589, 2.095, 34.872], ["Ru", 2.246, 4.42, 34.872], ["Ru", 3.589, 6.745, 34.872], ["Ru", 2.246, 9.071, 34.872], ["Ru", 6.273, 2.095, 34.872], ["Ru", 4.931, 4.42, 34.872], ["Ru", 6.273, 6.745, 34.872], ["Ru", 4.931, 9.071, 34.872], ["Ru", 8.958, 2.095, 34.872], ["Ru", 7.616, 4.42, 34.872], ["Ru", -1.781, 6.745, 34.872], ["Ru", -3.124, 9.071, 34.872], ["Ru", 0.904, 2.095, 34.872], ["Ru", -0.439, 4.42, 34.872], ["Ru", -4.027, 8.528, 14.868], ["Ru", -0.085, 1.478, 15.074], ["Ru", -1.375, 3.888, 15.122], ["Ru", -2.641, 6.274, 15.088], ["Ru", -1.361, 8.623, 15.087], ["Ru", 2.598, 1.551, 15.078], ["Ru", 1.285, 3.867, 15.073], ["Ru", 0.021, 6.245, 15.068], ["Ru", 1.373, 8.533, 15.124], ["Ru", 5.368, 1.581, 15.07], ["Ru", 4.026, 3.84, 15.129], ["Ru", 2.715, 6.152, 15.069], ["Ru", 4.069, 8.445, 15.078], ["Ru", 8.021, 1.529, 15.074], ["Ru", 6.735, 3.855, 15.074], ["Ru", 5.468, 6.168, 15.087], ["Ru", 10.72, 0.0, 12.851], ["Ru", -1.35, 2.334, 12.91], ["Ru", -2.68, 4.667, 12.909], ["Ru", -4.017, 6.957, 12.854], ["Ru", 2.698, 0.016, 12.852], ["Ru", 1.319, 2.33, 12.89], ["Ru", -0.01, 4.662, 12.925], ["Ru", -1.326, 6.992, 12.893], ["Ru", 5.383, -0.002, 12.914], ["Ru", 4.01, 2.321, 12.908], ["Ru", 2.678, 4.633, 12.924], ["Ru", 1.359, 6.975, 12.925], ["Ru", 2.697, 9.285, 12.907], ["Ru", 6.712, 2.324, 12.912], ["Ru", 5.364, 4.64, 12.914], ["Ru", 4.034, 6.951, 12.891], ["Ru", -4.027, 8.524, 10.75], ["Ru", -0.01, 1.557, 10.77], ["Ru", -1.345, 3.877, 10.785], ["Ru", -2.671, 6.197, 10.773], ["Ru", -1.33, 8.529, 10.771], ["Ru", 2.679, 1.562, 10.772], ["Ru", 1.335, 3.88, 10.782], ["Ru", 0.007, 6.202, 10.782], ["Ru", 1.344, 8.524, 10.785], ["Ru", 5.369, 1.551, 10.784], ["Ru", 4.026, 3.872, 10.785], ["Ru", 2.683, 6.19, 10.782], ["Ru", 4.018, 8.512, 10.771], ["Ru", 8.052, 1.548, 10.784], ["Ru", 6.714, 3.874, 10.784], ["Ru", 5.368, 6.188, 10.771], ["Ti", -4.043, 8.476, 17.167], ["Ti", 3.721, 9.289, 17.25], ["Ti", 6.229, 0.617, 17.244], ["Ti", 3.498, 1.371, 17.25], ["Ti", 0.615, 2.138, 17.227], ["Ti", 8.392, 2.733, 17.242], ["Ti", 5.487, 3.536, 17.247], ["Ti", 2.588, 4.224, 17.199], ["Ti", -0.314, 4.901, 17.198], ["Ti", 7.507, 5.526, 17.251], ["Ti", 4.512, 6.4, 17.234], ["Ti", 1.716, 7.071, 17.202], ["Ti", -1.132, 7.655, 17.235], ["Ti", -2.395, 8.981, 19.513], ["Ti", 0.086, 0.374, 19.499], ["Ti", 7.908, 1.102, 19.562], ["Ti", 5.056, 1.822, 19.558], ["Ti", 2.172, 2.539, 19.535], ["Ti", -0.737, 3.235, 19.514], ["Ti", 7.138, 3.951, 19.567], ["Ti", 4.223, 4.681, 19.527], ["Ti", 1.329, 5.395, 19.474], ["Ti", -1.564, 6.091, 19.546], ["Ti", 6.295, 6.809, 19.54], ["Ti", 3.383, 7.53, 19.548], ["Ti", 0.511, 8.258, 19.527], ["Ti", -4.048, 8.501, 21.83], ["Ti", 3.811, 9.213, 21.828], ["Ti", 6.286, 0.61, 21.898], ["Ti", 3.395, 1.324, 21.843], ["Ti", 0.477, 2.054, 21.806], ["Ti", 8.354, 2.771, 21.86], ["Ti", 5.444, 3.464, 21.836], ["Ti", 2.564, 4.185, 21.814], ["Ti", -0.289, 4.902, 21.811], ["Ti", -3.21, 5.631, 21.874], ["Ti", 4.643, 6.325, 21.859], ["Ti", 1.736, 7.047, 21.845], ["Ti", -1.137, 7.775, 21.824], ["Ti", -2.264, 8.906, 24.138], ["Ti", 0.106, 0.48, 24.125], ["Ti", 7.928, 1.097, 24.173], ["Ti", 5.026, 1.778, 24.174], ["Ti", 2.129, 2.471, 24.12], ["Ti", -0.778, 3.263, 24.131], ["Ti", 6.998, 3.865, 24.145], ["Ti", 4.125, 4.638, 24.12], ["Ti", 1.393, 5.383, 24.13], ["Ti", -1.472, 6.009, 24.123], ["Ti", 6.294, 6.845, 24.203], ["Ti", 3.381, 7.644, 24.137], ["Ti", 0.533, 8.228, 24.17], ["Ru", 0.871, 6.745, 26.248], ["Ru", -0.469, 9.124, 26.302], ["Ru", 3.586, 2.132, 26.243], ["Ru", 2.247, 4.392, 26.302], ["Ru", 3.604, 6.652, 26.282], ["Ru", 2.226, 9.033, 26.305], ["Ru", 6.332, 2.108, 26.298], ["Ru", 5.012, 4.418, 26.295], ["Ru", 6.272, 6.739, 26.501], ["Ru", 4.889, 8.997, 26.281], ["Ru", 8.993, 2.086, 26.251], ["Ru", 7.703, 4.494, 26.302], ["Ru", -1.824, 6.831, 26.298], ["Ru", -3.222, 9.103, 26.287], ["Ru", 0.884, 2.117, 26.298], ["Ru", -0.405, 4.447, 26.297], ["Ru", 2.232, 5.974, 28.457], ["Ru", 0.888, 8.298, 28.447], ["Ru", 4.939, 1.339, 28.449], ["Ru", 3.605, 3.65, 28.464], ["Ru", 4.916, 5.955, 28.519], ["Ru", 3.572, 8.28, 28.477], ["Ru", 7.626, 1.311, 28.446], ["Ru", 6.296, 3.642, 28.482], ["Ru", -3.104, 5.972, 28.521], ["Ru", -4.477, 8.314, 28.516], ["Ru", -0.444, 1.304, 28.462], ["Ru", -1.773, 3.638, 28.463], ["Ru", -0.451, 5.988, 28.466], ["Ru", -1.788, 8.322, 28.482], ["Ru", 2.251, 1.331, 28.458], ["Ru", 0.903, 3.648, 28.46], ["Ru", 0.902, 6.748, 30.586], ["Ru", -0.437, 9.082, 30.59], ["Ru", 3.59, 2.099, 30.587], ["Ru", 2.247, 4.42, 30.588], ["Ru", 3.576, 6.743, 30.6], ["Ru", 2.239, 9.07, 30.59], ["Ru", 6.281, 2.091, 30.59], ["Ru", 4.936, 4.409, 30.6], ["Ru", 6.273, 6.747, 30.621], ["Ru", 4.917, 9.074, 30.598], ["Ru", 8.961, 2.094, 30.587], ["Ru", 7.626, 4.413, 30.603], ["Ru", -1.772, 6.76, 30.602], ["Ru", -3.122, 9.084, 30.601], ["Ru", 0.902, 2.097, 30.588], ["Ru", -0.435, 4.423, 30.588]]}, "run_times": ["r²SCAN relaxation of a bulk crystal, in our DFT code, 2 runs (2 atoms): 5 to 7 s each on 8 vCPUs (AMD EPYC).", "r²SCAN relaxation of the bulk crystals on their common plane lattice, in our DFT code (2 atoms): 16 s on 16 vCPUs (AMD EPYC).", "search for the stack's forms with the learned potentials PET-MAD-XS and PET-MAD, 2 runs (212 atoms): 755 to 871 s each on 16 vCPUs (AMD EPYC, Intel Xeon).", "r²SCAN relaxation of the stack, in our DFT code, 3 runs (212 atoms): 31 to 45 s each on one H200.", "r²SCAN single point, in our DFT code, 5 runs (80 to 212 atoms): 37 to 216 s each on one H200.", "r²SCAN relaxation of one of the parted halves, in our DFT code, 3 runs (80 to 132 atoms): 10 to 42 s each on one H200.", "PBEsol relaxation of a bulk crystal, in our DFT code (2 atoms): 10 s on 8 vCPUs (AMD EPYC).", "PBEsol single point, in our DFT code, 3 runs (80 to 212 atoms): 22 to 72 s each on one H200.", "RPBE relaxation of a bulk crystal, in our DFT code (2 atoms): 7 s on 8 vCPUs (AMD EPYC).", "RPBE single point, in our DFT code, 3 runs (80 to 212 atoms): 25 to 82 s each on one H200.", "r²SCAN transmission in our DFT code, 2 runs (388 atoms): 240 to 243 s each on one H200.", "PBEsol transmission in our DFT code (388 atoms): 205 s on one H200.", "LAK transmission in our DFT code (388 atoms): 327 s on one H200."]}